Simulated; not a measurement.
{"formula": "MnAg2Au8", "space_group": "C2/m", "property": "magnetocrystalline anisotropy and orbital moments", "method": {"name": "r²SCAN with spin–orbit coupling, in the projected form, by second variation, summed by tetrahedra", "program": "dft", "known_error": "On 20 ferromagnetic metals in our tests, given their measured structures and orders, it had the measured easy direction for 16 and the anisotropy constant within a factor of two for 10, but another order can reverse its sign. r²SCAN has no unique form for spins that can tilt. On 60 random magnets with small cells, in the DFT code but with smearing, older PAW data and coarser k-meshes, the spin–orbit part in its multicollinear form, which we trust less, differed from the projected form's by a median of 21%, and had the other sign for 6. In the projected form, second variation came within 10% of self-consistent runs for 56 of the 58 of those that had both."}, "notes": ["With so heavy an element, second variation can be a third off a self-consistent result.", "The anisotropy is for 0 K, and includes the dipolar energy. We haven't tested the orbital moments against measurements.", "An element's sites are numbered as they come in the structure.", "The remaining notes are on the crystal's structure and ground state.", "r²SCAN can give a metal moments that are too large, or that the real one lacks, and can choose the wrong order."], "caution": "Some of these results are doubtful; see the notes after them.", "values": {"anisotropy_constant_MJ_per_m3": 0.003, "anisotropy_energy_meV_per_magnetic_atom": 0.0036, "hard_axis": "[104]", "direction_is_clear_of_the_k_point_error": false, "spin_magnetisation_T": 0.28, "orbital_moments_μB": {"spins along b": {"Au1": 0.005, "Au2": 0.006, "Au3": 0.008, "Au4": 0.009}, "spins along [1 0 −0.82]": {"Au1": 0.005, "Au2": 0.004, "Au3": 0.009, "Au4": 0.009}}}, "structure": {"cell": {"a": 14.818, "b": 4.093, "c": 6.507, "beta": 105.55}, "sites": [["Mn", "2a", 0, 0, 0], ["Ag", "4i", 0.275, 0, 0.3665], ["Au", "4i", 0.0905, 0, 0.4454], ["Au", "4i", 0.1802, 0, 0.9107], ["Au", "4i", 0.365, 0, 0.8219], ["Au", "4i", 0.4554, 0, 0.2691]], "relaxed_in": "r²SCAN", "starting_structure": "a calculated one from the Alexandria database"}, "ground_state": {"method": "r²SCAN", "program": "dft", "energy_above_hull_meV_per_atom": 5, "magnetic_order": "ferromagnetic"}, "notes_on_the_results": {"notes": ["Spin–orbit coupling is added to the collinear state by second variation. In r²SCAN the spin moments within atomic spheres are Mn 4.35 μB.", "The easiest direction comes out as b. Spins along [1 0 −0.82] cost 0.004 meV per magnetic atom more, and along [104], the hardest, 0.177. The barrier between the first two is K = 0.0030 MJ/m³, to within about 0.0384 from the k-points and how they are summed. K is too near its error, so which direction is easier isn't settled.", "In meV per magnetic atom, the energy along [1 0 −0.82] less that along b is made of −0.055 from spin–orbit coupling in second variation with smearing, +0.022 from removing the smearing and +0.037 from the dipolar fields between the atoms (without a sample's shape). Half the change in each element's spin–orbit energy is Mn +0.007, Ag +0.033, Au −0.084. That splits what two elements cause together equally between them, and would add up to the first part if second order were exact.", "Orbital moments are means over a site's atoms, projected on orthogonalised (Löwdin) atomic orbitals, in second variation, and positive where parallel to the atom's spin.", "The anisotropy field 2|K|/M would be 0.0271 T and the hardness 0.22, but no field, magnetic hardness or energy product is given as a value, since K's sign isn't settled.", "The dipolar part is summed over the spin density of the run without spin–orbit coupling. It leaves out each atom's field on itself, taking an atom to be all the points that lie nearest to it.", "In its projected form, r²SCAN sees the spin density only along the direction that is being tested, so a tilt of the spins away from that direction has no exchange field.", "The finest k-mesh has 1,800 points. The directions' energies are summed on it by tetrahedra, which have no smearing but converge more slowly with the k-mesh. The density, the spin and orbital moments and the elements' shares have a Gaussian smearing of 0.1 eV. The PAW data and the cutoff, of 528 eV, are the defaults of the DFT code."]}, "run_times": {"this_property": ["r²SCAN single point (11 atoms, 225 k-points, spin-polarised): 26 s on 8 vCPUs (Intel Xeon).", "NumPy and SciPy, dipolar sum over the spin density: 4 s on 8 vCPUs (Intel Xeon).", "r²SCAN single point with force-theorem magnetic anisotropy, continued from the converged state (11 atoms, 225 k-points, 1,800-point k-mesh for the non-self-consistent bands, spin-polarised): 4.6 min on 8 vCPUs (Intel Xeon).", "Together these used 41 vCPU-minutes."]}}